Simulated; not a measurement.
{"formula": "BaNi2Sn2O7", "space_group": "I4/mmm", "property": "infrared spectrum", "method": {"name": "r²SCAN+U (U = 2.4 eV on Ni), from the harmonic vibrations at Γ and the Born charges, with those charges from Berry phases, and with the electronic permittivity in HSE06", "program": "dft", "known_error": "In our tests of r²SCAN on 200 measured infrared and Raman lines of 41 crystals, half of the frequencies were within 1.6% and nine in ten within 7%, soft ones worst, but no intensity was compared with a measurement; none of those tests was on a magnet."}, "notes": ["In our tests HSE06's electronic permittivity was 5% below the measured one in MnO, and 7 to 25% below PBEsol+U's in four oxides.", "By symmetry, the optical modes are 3A1g + 2B1g + 5Eg, seen in Raman spectra alone; 5A2u + 6Eu, seen in infrared spectra alone; and B2u, seen in neither.", "Only a few kinds of bond are examined in naming a mode's motion, so it may also stretch others.", "The magnetic order has less symmetry than the atoms, and the modes are averaged over its domains, so any splitting that it causes is left out.", "The lines are at their harmonic, transverse frequencies. Stability away from Γ wasn't calculated. Intensities are areas, averaged over directions and for a mole of the formula as it's written. A relative one has the largest as 100, and is null where symmetry forbids the line. Brackets give the direction of the field that is absorbed. Only the main shares of the kinetic energy are given.", "The values leave out spin–orbit coupling.", "The remaining notes are on the crystal's structure and ground state.", "In our tests on oxides of divalent Mn or Ni, the gap in r²SCAN with a U was mostly too narrow, by up to 1.8 eV.", "r²SCAN+U can choose the wrong magnetic order, or give one to a crystal that really has none."], "caution": "Some of these results are doubtful; see the notes after them.", "structure": {"cell": {"a": 4.152, "c": 16.966}, "sites": [["Ba", "2a", 0, 0, 0], ["Ni", "4d", 0, 0.5, 0.25], ["Sn", "4e", 0, 0, 0.3809], ["O", "2b", 0, 0, 0.5], ["O", "4e", 0, 0, 0.2607], ["O", "8g", 0, 0.5, 0.1235]], "relaxed_in": "r²SCAN+U (U = 2.4 eV on Ni)", "starting_structure": "a calculated one from the Alexandria database"}, "values": {"infrared_active_lines": 11, "strongest_line_cm-1": 409, "its_intensity_km_per_mol": 2021, "total_intensity_km_per_mol": 8376, "highest_polar_longitudinal_frequency_cm-1": 778, "lines": [{"frequency_cm-1": 107, "symmetry": "Eu (⊥ c)", "relative_intensity": 8, "raman_active": false, "kinetic_energy": "Ba 72%, Ni 19%"}, {"frequency_cm-1": 115, "symmetry": "Eg", "relative_intensity": null, "raman_active": true, "kinetic_energy": "Sn 85%"}, {"frequency_cm-1": 118, "symmetry": "A2u (∥ c)", "relative_intensity": 6, "raman_active": false, "kinetic_energy": "Ba 77%"}, {"frequency_cm-1": 164, "symmetry": "Eu (⊥ c)", "relative_intensity": 0, "raman_active": false, "kinetic_energy": "Ni 43%, Sn 42%"}, {"frequency_cm-1": 184, "symmetry": "B1g", "relative_intensity": null, "raman_active": true, "kinetic_energy": "Ni 90%"}, {"frequency_cm-1": 221, "symmetry": "A1g", "relative_intensity": null, "raman_active": true, "kinetic_energy": "Sn 82%, O 18%"}, {"frequency_cm-1": 226, "symmetry": "Eg", "relative_intensity": null, "raman_active": true, "kinetic_energy": "Ni 66%, O 33%"}, {"frequency_cm-1": 226, "symmetry": "Eu (⊥ c)", "relative_intensity": 33, "raman_active": false, "kinetic_energy": "O 96%"}, {"frequency_cm-1": 248, "symmetry": "A2u (∥ c)", "relative_intensity": 6, "raman_active": false, "kinetic_energy": "Ni 74%, Sn 22%"}, {"frequency_cm-1": 265, "symmetry": "Eu (⊥ c)", "relative_intensity": 63, "raman_active": false, "kinetic_energy": "O 90%"}, {"frequency_cm-1": 277, "symmetry": "Eg", "relative_intensity": null, "raman_active": true, "kinetic_energy": "O 67%, Ni 23%"}, {"frequency_cm-1": 294, "symmetry": "B1g", "relative_intensity": null, "raman_active": true, "kinetic_energy": "O 90%", "motion": "stretches Ni–O"}, {"frequency_cm-1": 298, "symmetry": "B2u", "relative_intensity": null, "raman_active": false, "kinetic_energy": "O 100%", "motion": "stretches Ni–O"}, {"frequency_cm-1": 299, "symmetry": "A2u (∥ c)", "relative_intensity": 75, "raman_active": false, "kinetic_energy": "O 79%, Sn 19%", "motion": "stretches Ni–O"}, {"frequency_cm-1": 409, "symmetry": "Eu (⊥ c)", "relative_intensity": 100, "raman_active": false, "kinetic_energy": "O 84%, Ni 15%", "motion": "stretches Ni–O"}, {"frequency_cm-1": 435, "symmetry": "A1g", "relative_intensity": null, "raman_active": true, "kinetic_energy": "O 93%", "motion": "stretches Ni–O"}, {"frequency_cm-1": 448, "symmetry": "Eg", "relative_intensity": null, "raman_active": true, "kinetic_energy": "O 92%", "motion": "stretches Ni–O"}, {"frequency_cm-1": 576, "symmetry": "A1g", "relative_intensity": null, "raman_active": true, "kinetic_energy": "O 88%", "motion": "stretches Sn–O"}, {"frequency_cm-1": 582, "symmetry": "A2u (∥ c)", "relative_intensity": 15, "raman_active": false, "kinetic_energy": "O 93%", "motion": "stretches Sn–O"}, {"frequency_cm-1": 608, "symmetry": "Eu (⊥ c)", "relative_intensity": 81, "raman_active": false, "kinetic_energy": "O 96%", "motion": "stretches Sn–O"}, {"frequency_cm-1": 612, "symmetry": "Eg", "relative_intensity": null, "raman_active": true, "kinetic_energy": "O 96%", "motion": "stretches Sn–O"}, {"frequency_cm-1": 732, "symmetry": "A2u (∥ c)", "relative_intensity": 26, "raman_active": false, "kinetic_energy": "O 96%", "motion": "stretches Sn–O"}]}, "ground_state": {"method": "r²SCAN+U", "program": "dft", "energy_above_hull_meV_per_atom": 49, "magnetic_order": "antiferromagnetic"}, "notes_on_the_results": {"notes": ["The second strongest line, at 608 cm⁻¹, is 81% as strong as the strongest, so a small error could make them change places.", "The Born charges, as means over directions and each element's atoms, are 2.75 for Ba, 2.09 for Ni, 4.33 for Sn and −2.23 for O. A line's dipole needn't follow from the mean Born charges, since their principal values run from −3.44 to −1.49 for O."]}, "run_times": {"this_property": ["r²SCAN+U finite-difference Γ-point phonons with their ground state (24 atoms, 75 k-points, spin-polarised): 9.6 min on 16 vCPUs (Intel Xeon).", "r²SCAN+U single point with Berry-phase polarisation, 16 runs (24 atoms, 5×5×5 k-mesh, spin-polarised): 17 to 89 s each on 16 vCPUs, summing to 14 min.", "HSE06 single point (24 atoms, 3×3×3 k-mesh, spin-polarised): 39 s on 16 vCPUs (Intel Xeon).", "HSE06 DFPT permittivity and Born charges with their ground state (24 atoms, 3×3×3 k-mesh, further k-points of its own for the field's response, spin-polarised): 15 min on 32 vCPUs (Intel Xeon).", "Together these used 14 vCPU-hours."]}}